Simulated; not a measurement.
{"material": "amorphous SiO₂/largely crystalline HfO₂ with an oxide layer of 75% Ti and 25% Tc", "family": "dipole layers between amorphous silica and largely crystalline hafnia", "design": {"dopant": "Tc", "codopant": "Ti", "share": 75}, "added_cations_1e14_per_cm2": {"Tc": 1.81, "Ti": 5.44}, "method": "Learned potentials made this structure. NEP89 quenched the two films, and PET-MAD relaxed them, and then, with every mass set to 25 u, melted the middle of the stack at 5000 K, held it at 3200 K for 4.5 ps, cooled it to 1400 K in 9 ps and then to 100 K, and relaxed it. r²SCAN at 500 eV (PAW, Γ point, dipole correction) then relaxed it for up to 12 steps, towards 0.12 eV/Å. Atoms tagged 0 stayed where the potentials put them, and those tagged 2 moved as one body. The undoped stacks' and crystalline oxides' values were calculated beforehand in the DFT code, with the same PAW files. A threshold shift is the vacuum step of a blank, which is the same stack with a layer of HfO₂, less this stack's. In trials with Tc alone, no chain of bonds joined the silica to the hafnia in 8 of 11 cells. The shift of such a cell is that of two separate faces with the oxide between them, and not of a bonded gate stack.", "check_against_measurements": "This method missed its check: for six elements, differences between mean shifts were 0.32 V off, where 0.25 was allowed and predicting no change gives 0.44. That supports a large change's direction, and not its size. The other quantities are unchecked. No measured shift was compared for Tc. Measured with Ti alone, in other stacks: about +0.25 V for 1 nm of its oxide (Maeng et al., Applied Physics Letters 96, 082905, 2010).", "limits": "There is no silicon channel, gate metal or fixed charge, and the layer was put at the interface by hand. The potentials have no explicit long-range electrostatics. PET-MAD's energies favour large dipoles more than r²SCAN's do, so it probably exaggerates differences between layers. The slab's free faces can set its gap. The melt's height is fixed by an assumed volume for each oxide, which the added thickness mostly repeats.", "note": "This is one small glass. Its step scatters from glass to glass by 0.6 to 1.2 V, depending on the layer, so only the mean of many is a prediction. A state's shares are as the DFT code divides it among the atoms, and another division would give other shares.", "zero_of_the_shifts": "The blank only adds HfO₂ to HfO₂, which should shift nothing, yet its vacuum step lies 0.26 ± 0.05 V from that of the stack with no layer, for an unknown cause. So the zero of these shifts is unsure by about that much, and those from the blank were mostly more negative than the measured ones.", "threshold_shift_of_all_cells_V": {"mean": -0.349, "standard_error": 0.079, "cells": 114, "mean_from_the_stack_with_no_layer": -0.101}, "r2SCAN": {"vacuum_step_hafnia_less_silica_eV": -1.431, "slab_gap_eV": 1.443, "highest_filled_state_shares": {"O": 0.95, "Si": 0.0, "Hf": 0.04, "Ti": 0.0, "Tc": 0.0}, "lowest_empty_state_shares": {"O": 0.48, "Si": 0.0, "Hf": 0.02, "Ti": 0.0, "Tc": 0.48}, "threshold_shift_V": 0.062, "largest_force_left_eV_per_angstrom": 0.091, "dopants": {"Tc": {"effective_coordination_number": 4.33, "oxygen_bond_angstrom": 1.766, "share_of_its_oxygens_on_Si": 0.11, "share_of_its_oxygens_on_Hf": 0.67}, "Ti": {"effective_coordination_number": 4.58, "oxygen_bond_angstrom": 1.885, "share_of_its_oxygens_on_Si": 0.21, "share_of_its_oxygens_on_Hf": 0.62}}, "Si_O_Si_bridges": 44, "oxygens_on_one_Si": 8, "O_O_bonds": 0}, "structure_from_the_learned_potentials": {"cell_angstrom": [10.5, 10.5, 30.0], "elements": "O O Si O O O O Si Si O O Si O O O Si O O Si Si Si O O Si O O O Si O O Si Si O O O O O Si Si O O O Si Si O O Si O O Si O O O O O O O O O Si O Si Si O O O O Si Si O O Si Hf O O O Hf Hf O O O Hf O Hf O Hf Hf O O Hf Hf O O O O Hf O O O O Hf Hf O Hf Hf O O O O O O O O O Hf Hf Hf Hf O O O O O Hf O O Hf O O O O Hf O O O Hf Hf O O O Hf O O O Ti O Ti O O O O Ti Tc O O O O O O O Ti O O Tc O Ti O O O O Ti", "tags": "100010111010110001101101111100110011101101010001000101011110010100001000112212121111212222222122211212122112112211121222122111111112122211221221111111111111111111111111111", "positions_angstrom": [[9.305, 2.764, 10.412], [0.514, 7.755, 8.143], [7.578, 5.099, 6.181], [5.448, 2.96, 7.535], [10.143, 0.48, 11.361], [6.96, 9.418, 5.964], [8.544, 7.45, 11.779], [7.932, 2.551, 11.292], [2.518, 0.639, 9.51], [1.35, 4.02, 5.597], [8.495, 1.976, 12.737], [0.034, 3.964, 6.581], [1.224, 1.627, 9.565], [4.083, 9.579, 12.965], [3.249, 5.728, 5.827], [6.077, 6.374, 8.435], [7.47, 6.648, 5.607], [9.819, 6.128, 9.854], [10.188, 1.441, 10.061], [3.808, 7.034, 6.591], [5.678, 4.641, 10.785], [7.049, 3.895, 11.271], [5.039, 7.69, 5.762], [7.62, 8.742, 11.886], [8.244, 9.863, 12.859], [7.511, 9.343, 10.381], [6.967, 1.404, 10.662], [3.86, 9.56, 11.361], [6.71, 7.757, 7.868], [0.316, 5.029, 7.773], [6.537, 0.045, 9.892], [9.325, 0.551, 12.77], [4.504, 6.445, 7.965], [2.979, 3.756, 7.668], [2.509, 5.236, 14.814], [2.74, 0.178, 11.04], [10.17, 5.64, 12.553], [4.164, 3.02, 8.492], [9.898, 6.713, 11.371], [0.734, 8.07, 14.198], [4.05, 3.232, 5.344], [1.944, 6.158, 9.691], [5.555, 2.891, 5.929], [0.255, 9.429, 14.907], [9.461, 0.794, 8.775], [3.743, 1.508, 8.901], [9.966, 0.881, 7.246], [5.097, 10.016, 10.417], [0.534, 10.145, 6.933], [2.902, 4.169, 6.077], [2.411, 9.718, 8.672], [6.096, 6.022, 10.007], [6.595, 4.036, 5.417], [2.396, 6.127, 12.457], [0.008, 2.388, 6.969], [6.243, 8.345, 12.616], [2.169, 2.353, 14.976], [3.365, 8.07, 10.927], [1.347, 10.022, 15.928], [0.559, 6.25, 8.784], [9.084, 4.483, 6.016], [5.122, 8.613, 13.772], [1.488, 8.949, 7.587], [4.685, 3.78, 9.827], [8.576, 0.774, 6.436], [6.12, 1.372, 5.754], [6.996, 5.216, 7.716], [7.029, 0.372, 6.69], [2.153, 7.017, 11.089], [2.605, 8.134, 6.701], [6.599, 0.377, 8.314], [6.583, 7.89, 6.244], [1.858, 5.564, 19.284], [3.025, 9.013, 20.888], [6.559, 5.521, 24.648], [1.64, 0.273, 22.842], [4.437, 3.762, 20.564], [2.751, 9.02, 23.123], [8.234, 5.34, 20.983], [9.417, 3.772, 22.643], [5.26, 4.182, 14.631], [0.684, 6.029, 14.186], [8.345, 9.155, 21.038], [1.926, 9.016, 19.153], [4.117, 2.023, 24.612], [9.591, 4.78, 16.791], [0.164, 0.27, 24.229], [4.17, 0.274, 22.648], [9.365, 2.023, 24.603], [2.754, 2.023, 23.132], [8.001, 5.52, 23.12], [9.364, 5.526, 24.599], [6.56, 9.016, 24.648], [3.085, 0.468, 19.057], [1.308, 2.021, 24.656], [5.415, 0.267, 24.233], [4.167, 3.77, 22.648], [0.713, 0.254, 19.038], [2.878, 3.698, 19.254], [6.886, 3.768, 22.841], [4.478, 7.25, 20.536], [5.414, 7.268, 24.226], [1.683, 2.217, 17.447], [5.415, 3.769, 24.233], [8.003, 2.02, 23.125], [4.492, 7.122, 14.026], [3.041, 5.498, 21.049], [1.637, 3.771, 22.842], [5.756, 0.074, 18.67], [5.59, 9.069, 20.805], [9.414, 7.27, 22.636], [6.887, 0.269, 22.838], [6.14, 3.767, 19.273], [1.015, 4.816, 17.559], [6.891, 1.877, 19.144], [0.162, 3.771, 24.231], [7.113, 8.994, 19.414], [2.751, 5.523, 23.126], [1.306, 5.523, 24.65], [9.418, 0.275, 22.641], [3.013, 1.958, 21.036], [4.165, 7.268, 22.642], [6.56, 2.017, 24.652], [4.385, 0.223, 20.547], [8.267, 2.187, 20.843], [5.926, 7.313, 19.054], [9.748, 0.336, 20.46], [0.241, 5.318, 20.513], [3.494, 9.011, 17.547], [3.148, 7.083, 19.072], [9.875, 6.569, 15.833], [0.162, 7.27, 24.223], [0.362, 9.073, 20.755], [1.634, 7.271, 22.831], [4.117, 9.019, 24.598], [8.001, 9.02, 23.118], [7.058, 5.623, 19.307], [5.547, 1.86, 20.632], [6.885, 7.27, 22.831], [1.309, 9.018, 24.648], [9.882, 7.324, 20.568], [9.366, 9.021, 24.593], [4.115, 5.523, 24.603], [7.245, 8.7, 17.223], [2.16, 3.835, 16.168], [0.133, 4.28, 15.203], [1.896, 1.9, 19.331], [6.161, 2.38, 17.084], [0.279, 2.365, 20.326], [7.691, 4.051, 15.91], [0.7, 7.352, 18.958], [2.335, 1.059, 16.138], [8.262, 7.659, 16.186], [5.44, 9.196, 15.222], [8.822, 4.035, 18.751], [10.34, 0.221, 13.979], [8.046, 6.19, 17.275], [4.116, 0.796, 16.28], [8.292, 0.299, 19.052], [0.7, 7.728, 11.325], [4.882, 9.822, 16.921], [3.822, 3.797, 16.652], [4.847, 4.994, 12.111], [5.93, 3.92, 16.22], [5.537, 5.54, 20.775], [3.899, 5.558, 13.538], [7.384, 7.297, 14.838], [8.4, 7.351, 19.325], [9.389, 9.07, 15.799], [5.808, 5.297, 17.206], [9.48, 3.796, 20.522]]}, "structure_after_r2SCAN": {"cell_angstrom": [10.5, 10.5, 30.0], "elements": "O O Si O O O O Si Si O O Si O O O Si O O Si Si Si O O Si O O O Si O O Si Si O O O O O Si Si O O O Si Si O O Si O O Si O O O O O O O O O Si O Si Si O O O O Si Si O O Si Hf O O O Hf Hf O O O Hf O Hf O Hf Hf O O Hf Hf O O O O Hf O O O O Hf Hf O Hf Hf O O O O O O O O O Hf Hf Hf Hf O O O O O Hf O O Hf O O O O Hf O O O Hf Hf O O O Hf O O O Ti O Ti O O O O Ti Tc O O O O O O O Ti O O Tc O Ti O O O O Ti", "tags": "100010111010110001101101111100110011101101010001000101011110010100001000112212121111212222222122211212122112112211121222122111111112122211221221111111111111111111111111111", "positions_angstrom": [[9.312, 2.786, 10.388], [0.514, 7.755, 8.143], [7.578, 5.099, 6.181], [5.448, 2.96, 7.535], [10.188, 0.497, 11.302], [6.96, 9.418, 5.964], [8.523, 7.419, 11.749], [7.948, 2.555, 11.278], [2.516, 0.646, 9.499], [1.35, 4.02, 5.597], [8.534, 1.962, 12.706], [0.034, 3.964, 6.581], [1.235, 1.651, 9.522], [4.137, 9.679, 12.964], [3.249, 5.728, 5.827], [6.077, 6.374, 8.435], [7.47, 6.648, 5.607], [9.822, 6.114, 9.847], [10.205, 1.474, 10.026], [3.808, 7.034, 6.591], [5.698, 4.648, 10.77], [7.047, 3.888, 11.285], [5.039, 7.69, 5.762], [7.679, 8.763, 11.876], [8.397, 9.827, 12.852], [7.549, 9.372, 10.382], [6.983, 1.411, 10.657], [3.877, 9.612, 11.366], [6.71, 7.757, 7.868], [0.316, 5.029, 7.773], [6.555, 0.053, 9.889], [9.411, 0.569, 12.721], [4.504, 6.445, 7.965], [2.979, 3.756, 7.668], [2.654, 5.334, 14.774], [2.744, 0.213, 11.036], [10.212, 5.669, 12.538], [4.164, 3.02, 8.492], [9.898, 6.717, 11.351], [0.948, 8.155, 14.088], [4.05, 3.232, 5.344], [1.949, 6.185, 9.694], [5.555, 2.891, 5.929], [0.456, 9.515, 14.772], [9.461, 0.794, 8.775], [3.743, 1.508, 8.901], [9.966, 0.881, 7.246], [5.113, 10.03, 10.408], [0.534, 10.145, 6.933], [2.902, 4.169, 6.077], [2.411, 9.718, 8.672], [6.124, 6.026, 10.002], [6.595, 4.036, 5.417], [2.425, 6.193, 12.446], [0.008, 2.388, 6.969], [6.297, 8.439, 12.62], [2.303, 2.444, 14.922], [3.365, 8.123, 10.948], [1.471, 10.113, 15.856], [0.559, 6.25, 8.784], [9.084, 4.483, 6.016], [5.194, 8.735, 13.772], [1.488, 8.949, 7.587], [4.696, 3.783, 9.826], [8.576, 0.774, 6.436], [6.12, 1.372, 5.754], [6.996, 5.216, 7.716], [7.029, 0.372, 6.69], [2.152, 7.07, 11.073], [2.605, 8.134, 6.701], [6.599, 0.377, 8.314], [6.583, 7.89, 6.244], [2.092, 5.766, 19.174], [3.283, 9.23, 20.791], [6.837, 5.738, 24.546], [1.918, 0.49, 22.74], [4.681, 3.977, 20.463], [3.029, 9.237, 23.022], [8.495, 5.548, 20.866], [9.695, 3.988, 22.541], [5.441, 4.414, 14.558], [0.835, 6.102, 14.084], [8.604, 9.375, 20.93], [2.132, 9.214, 19.08], [4.395, 2.24, 24.51], [9.787, 4.886, 16.714], [0.442, 0.486, 24.127], [4.448, 0.49, 22.546], [9.643, 2.239, 24.501], [3.032, 2.24, 23.03], [8.279, 5.737, 23.018], [9.642, 5.742, 24.497], [6.838, 9.233, 24.546], [3.324, 0.686, 18.969], [1.586, 2.238, 24.554], [5.693, 0.484, 24.131], [4.445, 3.987, 22.546], [0.944, 0.473, 18.958], [3.12, 3.906, 19.147], [7.164, 3.985, 22.739], [4.707, 7.474, 20.432], [5.692, 7.485, 24.124], [1.874, 2.383, 17.379], [5.693, 3.986, 24.132], [8.281, 2.237, 23.024], [4.538, 7.266, 14.052], [3.295, 5.713, 20.932], [1.915, 3.988, 22.74], [5.977, 0.262, 18.549], [5.848, 9.286, 20.716], [9.692, 7.486, 22.535], [7.165, 0.486, 22.736], [6.372, 3.985, 19.197], [1.218, 4.991, 17.474], [7.139, 2.111, 19.031], [0.44, 3.988, 24.129], [7.345, 9.215, 19.328], [3.029, 5.739, 23.024], [1.584, 5.74, 24.548], [9.696, 0.491, 22.539], [3.281, 2.183, 20.935], [4.443, 7.485, 22.54], [6.838, 2.234, 24.55], [4.638, 0.433, 20.448], [8.524, 2.384, 20.76], [6.143, 7.533, 18.943], [9.979, 0.545, 20.367], [0.484, 5.508, 20.391], [3.607, 9.257, 17.43], [3.363, 7.31, 18.976], [10.035, 6.666, 15.709], [0.44, 7.487, 24.121], [0.605, 9.266, 20.648], [1.912, 7.488, 22.729], [4.395, 9.235, 24.496], [8.279, 9.236, 23.016], [7.266, 5.837, 19.218], [5.809, 2.059, 20.516], [7.163, 7.487, 22.729], [1.587, 9.234, 24.546], [10.111, 7.517, 20.462], [9.644, 9.238, 24.492], [4.393, 5.74, 24.502], [7.5, 8.828, 17.135], [2.347, 3.929, 16.117], [0.303, 4.358, 15.138], [2.141, 2.107, 19.267], [6.335, 2.579, 17.02], [0.534, 2.571, 20.26], [7.86, 4.232, 15.84], [0.913, 7.55, 18.85], [2.462, 1.16, 16.094], [8.45, 7.77, 16.108], [5.6, 9.355, 15.19], [9.041, 4.124, 18.656], [10.505, 0.309, 13.878], [8.276, 6.322, 17.235], [4.269, 1.007, 16.148], [8.521, 0.512, 18.95], [0.684, 7.756, 11.294], [5.014, 10.064, 16.848], [4.026, 3.912, 16.542], [4.866, 5.066, 12.074], [6.103, 4.12, 16.144], [5.785, 5.771, 20.681], [3.998, 5.686, 13.519], [7.483, 7.389, 14.818], [8.616, 7.566, 19.238], [9.533, 9.124, 15.565], [5.965, 5.491, 17.137], [9.722, 3.986, 20.438]]}, "run_times": ["melt and quench of 2 cells with the learned potential PET-MAD, 64 runs (171 atoms): 2,274 to 5,690 s each on 4 vCPUs (AMD EPYC, Intel Xeon).", "r²SCAN relaxation, 128 runs (171 atoms): 137 to 883 s each on 16 vCPUs (AMD EPYC, Intel Xeon).", "HSE06 single point, 3 runs (171 atoms): 1,009 to 1,162 s each on 16 vCPUs (AMD EPYC)."]}